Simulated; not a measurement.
{"formula": "Nb2Fe3Ge", "space_group": "R-3m", "property": "relaxed structure and formation energy", "method": {"name": "r²SCAN", "program": "dft", "known_error": "On magnetic metals in our tests, it missed measured formation enthalpies by 0.08 eV per atom and volumes by 2% on average. Its competing phases and elements may have used any of our builds. Put on one zero, their energies agreed within 0.13 meV per atom in nine of ten, but about one magnetic run in fifty ended in another state."}, "notes": ["A learned potential took the relaxation's first steps, and DFT finished it. No distortion of lower symmetry was looked for, except any that an order of spins or orbitals brings, so the crystal may be unstable against one.", "The hull is built from a list of measured and predicted phases of these elements, in the same method. Most of those were relaxed by a learned potential and then loosely by DFT, which in a few left the potential's cell as it was.", "In our tests the cohesive energies of 22 transition metals missed by 0.4 eV per atom on average, and a compound carries its elements' errors in proportion.", "The states at the Fermi level are averaged over about 0.1 eV.", "The formation energy is relative to bcc Nb, ferromagnetic bcc Fe and diamond Ge.", "r²SCAN puts the magnetic metals Cr, Fe and Co too low in energy beside many of their compounds, so one that has been made can seem unstable, most of all where that element is among its competing phases. In our tests, the formation energies of CoSb, Co₂P, Zr₂Co, HfCo₂, FeGe, FeSi and Cr₃Si lay about 0.1 to 0.2 eV per atom above measured ones, but those of Pt's alloys with Cr or Fe (CrPt₃, FePt, FePt₃ and Fe₃Pt) lay about as far below.", "r²SCAN can give a metal moments that are too large, or that the real one lacks, and can choose the wrong order."], "structure": {"cell": {"a": 4.854, "c": 12.272}, "sites": [["Nb", "6c", 0, 0, 0.375], ["Fe", "9d", 0.5, 0, 0.5], ["Ge", "3a", 0, 0, 0]], "relaxed_in": "r²SCAN", "before_relaxation": {"source": "a calculated one from the Alexandria database", "space_group": "R-3m", "cell": {"a": 4.855, "c": 12.155}, "sites": [["Nb", "6c", 0, 0, 0.3776], ["Fe", "9d", 0.5, 0, 0.5], ["Ge", "3a", 0, 0, 0]]}}, "values": {"formation_energy_eV_per_atom": -0.226, "energy_above_hull_meV_per_atom": 29, "cohesive_energy_eV_per_atom": 5.35, "band_gap_eV": 0.0, "states_at_fermi_level_per_eV_per_atom": 1.02, "unenhanced_sommerfeld_coefficient_mJ_per_K2_per_mol_of_atoms": 2.4, "density_g_per_cm3": 8.47, "volume_Å3_per_atom": 13.91, "magnetic_order": "antiferromagnetic", "kind_of_order_is_decided_in_this_method": true, "net_moment_μB_per_formula_unit": 0.0, "dimensions_of_bonding": 3, "is_polar": false, "nearest_neighbours_Å": {"Fe–Fe": 2.43, "Fe–Ge": 2.48, "Nb–Ge": 2.85}, "neighbours": {"Nb": "3 Ge at 2.85 Å, 9 Fe (6 at 2.87 and 3 at 2.92 Å) and 4 Nb (3 at 2.98 and 1 at 3.07 Å)", "Fe": "4 Fe at 2.43 Å, 2 Ge at 2.48 Å and 6 Nb (4 at 2.87 and 2 at 2.92 Å) [icosahedron]", "Ge": "6 Fe at 2.48 Å and 6 Nb at 2.85 Å [icosahedron]"}, "lowest_mixture_of_other_formulas": [{"formula": "Nb2Ge", "space_group": "Pnma", "share_of_atoms": 0.5, "formation_energy_eV_per_atom": -0.511, "structure_is_from": "Alexandria"}, {"formula": "Fe", "share_of_atoms": 0.5}], "energy_above_that_mixture_meV_per_atom": 29}, "notes_on_the_results": {"notes": ["Another structure of this formula, one built by analogy with a form of Nb₂Co₃Ge, in space group P6_3/mmc, lies 10 meV per atom below the crystal. That structure has a formation energy of −0.237 eV per atom and 13.9 Å³ per atom, and is listed with 12 atoms in its primitive cell. On its own mesh of k-points, that structure's gap is zero in r²SCAN."]}, "run_times": {"relaxation_and_ground_state": ["The learned potential PET-OMat, first guess at the structure, which DFT may not use (6 atoms): 7 s on 4 vCPUs (Intel Xeon).", "r²SCAN single point, 12 runs: from 6 s (6 atoms, 432 k-points, light settings) to 24 s (6 atoms, 10×10×10 k-mesh, spin-polarised) on 4 vCPUs (AMD EPYC), summing to 2.5 min.", "r²SCAN single point, 8 runs (12 atoms, spin-polarised): from 9 s (216 k-points, light settings) to 15 s (196 k-points, light settings) on 16 vCPUs (AMD EPYC), summing to 1.7 min.", "r²SCAN relaxation, 3 runs (spin-polarised): from 8 s (6 atoms, 8×8×8 k-mesh, 5 steps) to 39 s (12 atoms, 240 k-points, 6 steps) on 16 vCPUs (AMD EPYC), summing to 61 s.", "r²SCAN single point with band energies (12 atoms, 500 k-points, bands at 154 k-points, spin-polarised): 13 s on 16 vCPUs (AMD EPYC).", "Together these used 57 vCPU-minutes."]}}